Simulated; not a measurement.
{"formula": "Sr4Ta2O9", "space_group": "P6_3/m", "property": "effective masses", "method": {"name": "r²SCAN without spin–orbit coupling or phonons, as the bare bands' conductivity masses, averaged over each edge's carriers at 300 K", "program": "The DFT code and BoltzTraP2 26.3.1", "known_error": "We have no test on bands as narrow as its holes', whose masses depend strongly on the functional, and whose real carriers often hop as small polarons, while in our tests the electrons' masses of 12 semiconductors were 8% off HSE06's."}, "notes": ["A carrier's mass is the harmonic mean over directions.", "The distance to the next band is the least at one k-point, among the states within 0.1 eV of the edge.", "A density-of-states mass gives the effective density of states at 300 K, and can lie under the conductivity mass where a band isn't parabolic.", "The remaining notes are on the crystal's structure and ground state.", "In a wide-gap oxide of Ti, V, Nb, Ta, Mo or W, the gap in r²SCAN is typically 0 to 15% below the measured edge of absorption, by our tests."], "caution": "Some of these results are doubtful; see the notes after them.", "structure": {"cell": {"a": 5.886, "c": 15.69}, "sites": [["Sr", "2a", 0, 0, 0.25], ["Sr", "2b", 0, 0, 0], ["Sr", "4f", "1/3", "2/3", 0.1374], ["Ta", "4f", "1/3", "2/3", 0.6548], ["O", "6h", 0.4496, 0.04, 0.25], ["O", "12i", 0.0823, 0.3505, 0.6029]], "relaxed_in": "r²SCAN", "starting_structure": "a calculated one from the Materials Project"}, "values": {"electron_mass_mₑ": 1.3, "electron_masses_by_direction_mₑ": {"in the ab plane": 1.1, "along c": 2.0}, "electron_density_of_states_mass_mₑ": 1.1, "effective_density_of_conduction_states_at_300_K_per_cm3": 3e+19, "conduction_bottom_at": "Γ", "distance_to_the_next_conduction_band_eV": 0.0, "hole_mass_mₑ": 7.1, "hole_masses_by_direction_mₑ": {"in the ab plane": 5.6, "along c": 16}, "hole_density_of_states_mass_mₑ": 12, "effective_density_of_valence_states_at_300_K_per_cm3": 1.1e+21, "valence_top_at": "M", "distance_to_the_next_valence_band_eV": 0.0}, "ground_state": {"method": "r²SCAN", "program": "dft", "energy_above_hull_meV_per_atom": 7, "magnetic_order": "none"}, "notes_on_the_results": {"notes": ["A check of the slopes at some points suggests that the interpolation makes the holes about 9% too heavy.", "The remaining notes are on the crystal's structure and ground state.", "The crystal's relaxation began in space group P-1 with 30 atoms in the primitive cell, and ended within 0.03 Å of the higher symmetry of space group P6_3/m.", "The crystal lies 7 meV per atom above another structure of this formula, one from Alexandria in space group P2_1/c."]}, "run_times": {"this_property": ["r²SCAN single point with band energies, 5 runs (30 atoms, 24 k-points): from 22 s (bands at 71 k-points) to 80 s (bands at 320 k-points) on 16 vCPUs (AMD EPYC), summing to 4.8 min.", "BoltzTraP2, band interpolation and Boltzmann transport (30 atoms, 14 bands, 460 irreducible k-points): 10 s on 4 vCPUs (AMD EPYC).", "Together these used 78 vCPU-minutes."]}}